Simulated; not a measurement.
{"formula": "In2O3", "space_group": "Ia-3", "property": "elastic stiffness", "method": {"name": "r²SCAN, from the stresses under strains of about 1% with the atoms relaxed, at 0 K", "program": "dft", "known_error": "In our tests of r²SCAN on semiconductors and insulators without moments, the bulk modulus was typically 6% from the measured one (167 crystals), and the shear modulus 4%, mostly too high (57)."}, "notes": ["The constants are the independent ones, in Voigt's notation.", "The first three moduli are a polycrystal's, as Hill's means of Reuss's and Voigt's bounds, and they give the sound speeds and the Debye temperature. The hydrostatic bulk modulus is a single crystal's, in the limit of zero pressure. The minimum conductivity is Cahill's estimate of what vibrations alone would carry in the same solid fully disordered, at high temperature, and isn't the crystal's.", "An elastically stable crystal can still have unstable vibrations.", "The remaining notes are on the crystal's structure and ground state.", "The gap of an oxide of Zn, Cd, In or tetravalent Sn in r²SCAN is often half the real one."], "values": {"bulk_modulus_GPa": 169, "shear_modulus_GPa": 64.4, "young_modulus_GPa": 172, "poisson_ratio": 0.33, "elastically_stable": true, "elastic_constants_GPa": {"C11": 253, "C12": 127, "C44": 65.2}, "density_g_per_cm3": 7.04, "hydrostatic_bulk_modulus_GPa": 169, "bulk_modulus_bounds_GPa": [169, 169], "shear_modulus_bounds_GPa": [64.4, 64.4], "universal_anisotropy_index": 0.0, "bulk_over_shear_modulus": 2.62, "young_moduli_along_x_y_z_GPa": [169, 169, 169], "linear_compressibilities_along_x_y_z_per_TPa": [1.97, 1.97, 1.97], "longitudinal_sound_speed_km_per_s": 6.02, "transverse_sound_speed_km_per_s": 3.03, "mean_sound_speed_km_per_s": 3.39, "debye_temperature_K": 429, "minimum_lattice_thermal_conductivity_W_per_m_K": 1.2}, "measured": ["The measured bulk modulus is 184 ± 10 GPa, at room temperature, by x-ray diffraction under pressure, on a powder (García-Domene et al., arXiv:1311.6725, 2013).", "Crystals usually soften as they warm, so a modulus that is measured at room temperature tends to lie below the true one at 0 K.", "Measured on In2O3 (phase not stated): Young's modulus 160.03 GPa (film, 298 K, crystallised by plasma bombardment at -800 V bias, on glass, 30 nm indentation depth, nanoindentation).", "Measured: bulk modulus 184 GPa (powder, synchrotron XRD in diamond anvil cell at room temperature).", "Measured: bulk modulus 178.9 GPa (cubic).", "Measured: bulk modulus 194 GPa (powder, XRD equation of state).", "Measured: density 7.18 g/cm³ (cubic, 298 K).", "Measured: density 7.12 g/cm³ (cubic).", "Measured: density 7.179 g/cm³ (D5_3)."], "structure": {"cell": {"a": 10.158}, "sites": [["In", "8a", 0, 0, 0], ["In", "24d", 0.2839, 0, 0.25], ["O", "48e", 0.0954, 0.1401, 0.6321]], "relaxed_in": "r²SCAN", "starting_structure": "a measured one from the Crystallography Open Database"}, "ground_state": {"method": "r²SCAN", "program": "dft", "energy_above_hull_meV_per_atom": 0, "magnetic_order": "none"}, "run_times": {"this_property": ["r²SCAN relaxation in a fixed cell for the elastic constants, 3 runs (40 atoms, 32 k-points): from 34 s (1 step) to 70 s (4 steps) on 16 vCPUs, summing to 2.6 min."]}}